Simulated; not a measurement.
{"formula": "Cs2KMn(CN)6", "space_group": "P2_1/c", "property": "lattice thermal conductivity", "of": {"temperature_K": 300}, "method": {"name": "the phonons' Boltzmann equation by relaxation times, with three-phonon and isotope scattering but none by spins, and wave-like tunnelling between branches, on forces from r²SCAN", "program": "The DFT code and phono3py 4.13, with our own scripts for the force constants", "known_error": "In our tests near 300 K, some in PBEsol, crystals that were too anharmonic for this method or had imaginary modes came out at 0.3 to 4 times the measured value."}, "notes": ["The forces are those of the ferromagnetic state that was calculated, at 0 K. Heat that the spins carry is left out, and so is their scattering of phonons. That scattering would lower the lattice's part, above all where the spins are disordered. In our test at 300 K, MnF₂, MnO and MnTe, and NiO and Fe₂O₃ with a U, came out at 0.7 to 1.4 times their measured conductivities, but Cr₂O₃ at 3.4 times.", "Wavevectors q are in the reciprocal axes of the conventional cell.", "The remaining notes are on the crystal's structure and ground state.", "r²SCAN can choose the wrong magnetic order, or give one to a crystal that really has none."], "caution": "Some of these results are doubtful; see the notes after them.", "structure": {"cell": {"a": 7.67, "b": 8.234, "c": 13.417, "beta": 123.38}, "sites": [["Cs", "4e", 0.2164, 0.0755, 0.7438], ["K", "2a", 0, 0, 0], ["Mn", "2d", 0.5, 0, 0.5], ["C", "4e", 0.2581, 0.1283, 0.4673], ["C", "4e", 0.3299, 0.7002, 0.9554], ["C", "4e", 0.4082, 0.0228, 0.3317], ["N", "4e", 0.1121, 0.2033, 0.4454], ["N", "4e", 0.2263, 0.6838, 0.4273], ["N", "4e", 0.3546, 0.0395, 0.2325]], "relaxed_in": "r²SCAN", "starting_structure": "a measured one from the Crystallography Open Database"}, "values": {"conductivity_W_per_m_K": null}, "ground_state": {"method": "r²SCAN", "program": "dft", "energy_above_hull_meV_per_atom": 135, "magnetic_order": "ferromagnetic", "kind_of_order_is_decided_in_this_method": false}, "notes_on_the_results": {"notes": ["The conductivity isn't settled, since the fitted force constants give imaginary phonons, among them one of 8i cm⁻¹ at q = (1/6, 0, −1/12) (in the Brillouin zone of P2_1/c), moving the atoms mostly along c, with 46% of its kinetic energy on Cs, 19% on N, 16% on C and 12% on Mn, which may be the fit's error or a real instability.", "With the imaginary modes simply left out, phono3py gives 0.47 W/(m K) at 300 K, as a mean over directions, with principal values from 0.45 to 0.49. That is by relaxation times and tunnelling, and without four-phonon scattering. It may be far off, and counts as no value. In our test in DFT, five real crystals with modes of up to 110i cm⁻¹ came out at 0.3 to 1.9 times their measured conductivities.", "A separate calculation of its harmonic spectrum, by frozen waves, found no imaginary mode at its own wavevectors.", "The remaining notes are on the crystal's structure and ground state.", "The magnetic order is undecided, since the lowest states are too close to rank with confidence. The spins lie 7.7 Å or more apart and hardly couple, so they would be paramagnetic at all but the lowest temperatures.", "Without a U, the gap in r²SCAN of a compound with moments on an open d shell can be several times too narrow."]}, "run_times": {"this_property": ["Drawing of randomly displaced supercells: 3 s on 4 vCPUs (Intel Xeon).", "r²SCAN single point, 74 runs (spin-polarised): from 58 s (160 atoms, 2 k-points) to 14 min (160 atoms, 2×2×2 k-mesh) on 16 vCPUs, summing to 4.4 h.", "PBEsol+U single point, 2 runs (32 atoms, 18 k-points, spin-polarised): 39 to 91 s each on 4 vCPUs (Intel Xeon).", "PBEsol+U single point (32 atoms, 60 k-points, spin-polarised): 59 s on 16 vCPUs (Intel Xeon).", "PBEsol+U search for the lowest filling of the orbitals (32 atoms, 4 k-points, spin-polarised, light settings): 5.0 min on 4 vCPUs (Intel Xeon).", "PBEsol+U relaxation (32 atoms, 18 k-points, spin-polarised, 6 steps): 32 s on 16 vCPUs (Intel Xeon).", "PBEsol+U single point with band energies, 2 runs (32 atoms, 60 k-points, spin-polarised): 43 s (bands at 56 k-points) and 2.2 min (bands at 79 k-points) on 16 vCPUs (Intel Xeon).", "PBEsol+U DFPT permittivity and Born charges with their ground state (32 atoms, 24 k-points, further k-points of its own for the field's response, spin-polarised): 7.4 min on 16 vCPUs (Intel Xeon).", "phono3py, harmonic phonons, after a fit of force constants to given forces (32 atoms, 147 q-points): 5.1 min on 16 vCPUs (AMD EPYC).", "phono3py, phonon Boltzmann transport by relaxation times with three-phonon scattering, after a fit of force constants to given forces (32 atoms, 147 q-points): 7.2 min on 16 vCPUs (AMD EPYC).", "Together these used 78 vCPU-hours."]}}